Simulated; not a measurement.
{"formula": "Ca5Au2Ga", "space_group": "I4/mcm", "property": "Bader charges", "method": {"name": "r²SCAN, with Bader's analysis of the density", "program": "our DFT code", "known_error": "In our tests on over 100 crystals, our DFT code's and VASP's mean charges of an element differed by 0.01 e in the median, and by about 0.3 e at most, in perchlorates, where our DFT code's match a calculation with all the electrons."}, "notes": ["A Bader charge is not an oxidation state: in a salt it's usually smaller, and in an alloy it also counts how the atoms share the space.", "Our own script averages the atoms' charges, and gives any maximum of the density on a bond between two like atoms of a non-metal or metalloid to those atoms.", "Electrons between the atoms, as in an electride, count as an atom's unless the density has a maximum there.", "The values leave out spin–orbit coupling."], "values": {"mean_charges_e": {"Ca": 1.3, "Au": -1.86, "Ga": -2.75}, "mean_basin_volumes_Å3": {"Ca": 16.9, "Au": 40.5, "Ga": 60.5}}, "structure": {"cell": {"a": 7.898, "c": 14.493}, "sites": [["Ca", "4c", 0, 0, 0], ["Ca", "16l", 0.1708, 0.6708, 0.1433], ["Au", "8h", 0.3723, 0.8723, 0], ["Ga", "4a", 0, 0, 0.25]], "relaxed_in": "r²SCAN", "starting_structure": "a calculated one from the Alexandria database"}, "ground_state": {"method": "r²SCAN", "program": "our DFT code", "energy_above_hull_meV_per_atom": 0, "magnetic_order": "none"}, "run_times": {"this_property": ["Our DFT code, r²SCAN single point with Bader charges (16 atoms, 200 k-points): 44 s on 4 vCPUs (AMD EPYC)."]}}